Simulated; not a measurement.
{"formula": "Ba3As2", "space_group": "R-3c", "property": "Bader charges", "method": {"name": "r²SCAN+rVV10, with Bader's analysis of the density", "program": "our DFT code", "known_error": "In our tests on over 100 crystals, our DFT code's and VASP's mean charges of an element differed by 0.01 e in the median, and by about 0.3 e at most, in perchlorates, where our DFT code's match a calculation with all the electrons."}, "notes": ["A Bader charge is not an oxidation state: in a salt it's usually smaller, and in an alloy it also counts how the atoms share the space.", "Our own script averages the atoms' charges, and gives any maximum of the density on a bond between two like atoms of a non-metal or metalloid to those atoms."], "caution": "The crystal's structure or ground state is in some doubt; see the notes after the results.", "values": {"mean_charges_e": {"Ba": 1.29, "As": -1.93}, "mean_basin_volumes_Å3": {"Ba": 35.0, "As": 56.0}}, "structure": {"cell": {"a": 8.324, "c": 21.685}, "sites": [["Ba", "18e", 0.2932, 0, 0.25], ["As", "12c", 0, 0, 0.1445]], "relaxed_in": "r²SCAN+rVV10", "starting_structure": "a calculated one from the Alexandria database"}, "ground_state": {"method": "r²SCAN+rVV10", "program": "our DFT code", "energy_above_hull_meV_per_atom": 76, "magnetic_order": "none"}, "notes_on_the_results": {"notes": ["The remaining notes are on the crystal's structure and ground state.", "The crystal lies 76 meV per atom above another structure of this formula, one built by analogy with a form of Ba₃P₂, in space group I-42d.", "At its size, the gap in r²SCAN+rVV10 is typically 20 to 40% too narrow, by our tests, and can be under half the real one."]}, "run_times": {"this_property": ["Our DFT code, r²SCAN+rVV10 single point with Bader charges (10 atoms, 108 k-points): 27 s on 4 vCPUs (AMD EPYC)."]}}